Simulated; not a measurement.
{"formula": "TlMgGaF6", "space_group": "Imma", "property": "band gap", "method": {"name": "HSE06, without phonons or spin–orbit coupling, but for the values that name the coupling", "program": "dft", "known_error": "In our tests on ten halides of Tl or Pb, HSE06 without spin–orbit coupling missed the measured gap by 0.3 eV on average, either way."}, "notes": ["HSE06's band edges were sought on its k-mesh, at points where the ground state's bands lie at or near their edges, and where its own levels pointed to a narrower gap. So a place that symmetry doesn't fix is usually taken from those bands, and is only rough.", "The change that spin–orbit coupling makes to the gap is from HSE06 made self-consistent with it.", "In our tests on five halides of Tl or Pb, HSE06's gap with the coupling was 0.4 to 1.0 eV narrower than the measured one.", "Coordinates of k are in the reciprocal axes of the conventional cell."], "values": {"band_gap_eV": 6.7, "gap_type": "indirect, but nearly direct", "valence_top_at": "near k = (0.25, 0, 1)", "conduction_bottom_at": "near k = (0, 0.17, 1)", "least_direct_gap_eV": 6.73, "least_direct_gap_at": "near k = (0, 0.17, 1)", "band_gap_with_spin_orbit_eV": 6.38, "least_direct_gap_with_spin_orbit_eV": 6.4}, "structure": {"cell": {"a": 7.143, "b": 7.236, "c": 10.182}, "sites": [["Tl", "4e", 0, 0.25, 0.587], ["Mg", "4c", 0.25, 0.25, 0.25], ["Ga", "4a", 0, 0, 0], ["F", "4e", 0, 0.25, 0.3261], ["F", "4e", 0, 0.25, 0.9361], ["F", "16j", 0.1889, 0.0536, 0.1212]], "relaxed_in": "r²SCAN", "starting_structure": "a calculated one from the Alexandria database"}, "ground_state": {"method": "r²SCAN", "program": "dft", "energy_above_hull_meV_per_atom": 0, "band_gap_eV": 5.91, "band_gap_with_spin_orbit_eV": 5.55, "magnetic_order": "none"}, "notes_on_the_results": {"notes": ["At their nearest, the two edges' k-points lie 0.26 Å⁻¹ apart."]}, "run_times": {"this_property": ["HSE06 single point with band energies, 2 runs (18 atoms): 12 s (16 k-points, bands at 2 k-points) and 18 s (3×3×3 k-mesh, bands at 7 k-points) on 16 vCPUs (AMD EPYC).", "HSE06+SOC single point with band energies (18 atoms, 16 k-points, bands at 2 k-points): 80 s on 16 vCPUs (AMD EPYC).", "Together these used 29 vCPU-minutes."]}}